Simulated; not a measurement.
{"series": "on several surfaces: LaCp₃ binds at X–H and loses Cp as CpH", "what_changes": "the surface", "about": "These values are gathered from the members' own records, and the series may have further members that aren't given here. A pair of members is compared in the methods that have both. The methods disagree on it if two put it in opposite orders, each by more than any stated margin, and it's otherwise too close to tell if one is within that margin. Signs are counted likewise. A percentage is null where the mean size is within the margin. Agreement between methods doesn't show that they're right.", "quantities": [{"quantity": "the barrier from the lowest earlier minimum on the surface to the saddle, in eV", "methods_and_checks": [{"for": ["Si(100)-(2×1), with one H on each dimer atom"], "about": "Plane-wave PAW DFT on slabs in VASP 6.6.1, with no zero-point terms. A learned potential proposed the structures, r²SCAN+rVV10 converged them, and any other method is a single point on those. This sort of step hasn't been checked against measurements. Where 17 of our saddles' energies from the gas were set against experiments, mostly for small molecules on silicon and metals, r²SCAN+rVV10 was off by 0.38 eV on average (70% of their mean size), and too low in 16. On the same structures the error was 0.30 eV (55%) in rev-vdW-DF2, 0.28 eV (51%) in RPBE. These checks, and any counts of repeated searches, are from calculations in our DFT code, another code. On our DFT code's structures for 81 cases, VASP's barriers and energies differed from that code's by a mean 0.016 eV in r²SCAN+rVV10 (1.4% of their mean size), by 0.009 eV or less in HSE06-D3(BJ) and RPBE (under 1%), and by 0.031 eV in rev-vdW-DF2 (3%). In the 38 quickest of 64 cases that were repeated whole, r²SCAN+rVV10's values differed by a median 0.013 eV (1%). But three of those searches ended with another path or site, and had values up to fourfold, or 1.5 eV, apart. RPBE has no dispersion term, so can put a state that dispersion binds, as it does a large adsorbed molecule, far too high. The methods' agreement is therefore also counted without it. A value “on a cluster” is a hybrid's on the slab, corrected to the named method on a cluster that is cut from it, and so isn't independent of that hybrid's."}, {"for": ["hydroxylated α-Al₂O₃(0001), with 15.3 bridging OH per nm²"], "about": "Plane-wave PAW DFT on slabs in VASP 6.6.1, with no zero-point terms. A learned potential proposed the structures, r²SCAN+rVV10 converged them, and any other method is a single point on those. This sort of step missed our check against measurements. Against 4 measured apparent activation energies, of silanes with silica's OH and of water with Al–CH₃, with zero-point terms added, r²SCAN+rVV10 was off by 0.27 eV on average (31% of their mean size), and too low in 2. On the same structures the error was 0.26 eV (30%) in HSE06-D3(BJ), 0.28 eV (33%) in rev-vdW-DF2, 0.48 eV (56%) in RPBE. Of 5 differences over 0.3 eV between those cases, r²SCAN+rVV10 had the right sign in 3, and was off by 0.45 eV (55%) on average. One reference was measured in supercritical CO₂, and one is our slope through two measured rates. No barrier of a metal precursor, or on a nitride, was checked. As a rough test of energies, one molecule's ligand exchanges in r²SCAN+rVV10 released this share of a whole cycle's measured heat, which includes the film's condensation: 72% for Al₂O₃. These checks, and any counts of repeated searches, are from calculations in our DFT code, another code. On our DFT code's structures for 81 cases, VASP's barriers and energies differed from that code's by a mean 0.016 eV in r²SCAN+rVV10 (1.4% of their mean size), by 0.009 eV or less in HSE06-D3(BJ) and RPBE (under 1%), and by 0.031 eV in rev-vdW-DF2 (3%). In the 38 quickest of 64 cases that were repeated whole, r²SCAN+rVV10's values differed by a median 0.013 eV (1%). But three of those searches ended with another path or site, and had values up to fourfold, or 1.5 eV, apart. RPBE has no dispersion term, so can put a state that dispersion binds, as it does a large adsorbed molecule, far too high. The methods' agreement is therefore also counted without it."}, {"for": ["α-cristobalite SiO₂(101) with 4.9 single silanols per nm²", "β-Si₃N₄(0001) with 6.0 NH₂ and 6.0 NH per nm²"], "about": "Plane-wave PAW DFT on slabs in VASP 6.6.1, with no zero-point terms. A learned potential proposed the structures, r²SCAN+rVV10 converged them, and any other method is a single point on those. This sort of step missed our check against measurements. Against 4 measured apparent activation energies, of silanes with silica's OH and of water with Al–CH₃, with zero-point terms added, r²SCAN+rVV10 was off by 0.27 eV on average (31% of their mean size), and too low in 2. On the same structures the error was 0.26 eV (30%) in HSE06-D3(BJ), 0.28 eV (33%) in rev-vdW-DF2, 0.48 eV (56%) in RPBE. Of 5 differences over 0.3 eV between those cases, r²SCAN+rVV10 had the right sign in 3, and was off by 0.45 eV (55%) on average. One reference was measured in supercritical CO₂, and one is our slope through two measured rates. No barrier of a metal precursor, or on a nitride, was checked. As a rough test of energies, one molecule's ligand exchanges in r²SCAN+rVV10 released this share of a whole cycle's measured heat, which includes the film's condensation: 72% for Al₂O₃. These checks, and any counts of repeated searches, are from calculations in our DFT code, another code. On our DFT code's structures for 81 cases, VASP's barriers and energies differed from that code's by a mean 0.016 eV in r²SCAN+rVV10 (1.4% of their mean size), by 0.009 eV or less in HSE06-D3(BJ) and RPBE (under 1%), and by 0.031 eV in rev-vdW-DF2 (3%). In the 38 quickest of 64 cases that were repeated whole, r²SCAN+rVV10's values differed by a median 0.013 eV (1%). But three of those searches ended with another path or site, and had values up to fourfold, or 1.5 eV, apart. RPBE has no dispersion term, so can put a state that dispersion binds, as it does a large adsorbed molecule, far too high. The methods' agreement is therefore also counted without it. A value “on a cluster” is a hybrid's on the slab, corrected to the named method on a cluster that is cut from it, and so isn't independent of that hybrid's."}], "members": [{"member": "Si(100)-(2×1), with one H on each dimer atom", "r²SCAN+rVV10": 1.06, "HSE06-D3(BJ)": 1.1, "rev-vdW-DF2": 0.99, "RPBE": 1.22, "ωB97M-V on a cluster": 1.49}, {"member": "hydroxylated α-Al₂O₃(0001), with 15.3 bridging OH per nm²", "r²SCAN+rVV10": 1.39, "HSE06-D3(BJ)": 1.55, "rev-vdW-DF2": 1.33, "RPBE": 1.32}, {"member": "α-cristobalite SiO₂(101) with 4.9 single silanols per nm²", "note": "Its own record lists a doubt. Its largest rise ends at a product far above its lowest.", "r²SCAN+rVV10": 0.72, "HSE06-D3(BJ)": 0.78, "rev-vdW-DF2": 0.63, "RPBE": 0.73, "ωB97M-V on a cluster": 0.93}, {"member": "β-Si₃N₄(0001) with 6.0 NH₂ and 6.0 NH per nm²", "r²SCAN+rVV10": 1.59, "HSE06-D3(BJ)": 1.63, "rev-vdW-DF2": 1.54, "RPBE": 1.89, "ωB97M-V on a cluster": 1.76}], "agreement": {"margin": 0.03, "all methods but RPBE and ωB97M-V on a cluster": {"on_each_member's_sign": {"agree": 4, "disagree": 0}, "on_each_pair's_order": {"agree": 6, "disagree": 0}}, "all methods": {"on_each_member's_sign": {"agree": 4, "disagree": 0}, "on_each_pair's_order": {"agree": 6, "disagree": 0}}, "HSE06-D3(BJ) against r²SCAN+rVV10": {"on_each_member's_sign": {"agree": 4, "disagree": 0}, "on_each_pair's_order": {"agree": 6, "disagree": 0}, "mean_difference": 0.075, "mean_absolute_difference_as_percent_of_the_mean_size": 6.3, "mean_absolute_difference_in_changes_between_members_as_percent_of_their_mean_size": 12.9}, "rev-vdW-DF2 against r²SCAN+rVV10": {"on_each_member's_sign": {"agree": 4, "disagree": 0}, "on_each_pair's_order": {"agree": 6, "disagree": 0}, "mean_difference": -0.0675, "mean_absolute_difference_as_percent_of_the_mean_size": 5.7, "mean_absolute_difference_in_changes_between_members_as_percent_of_their_mean_size": 4.4}, "RPBE against r²SCAN+rVV10": {"on_each_member's_sign": {"agree": 4, "disagree": 0}, "on_each_pair's_order": {"agree": 6, "disagree": 0}, "mean_difference": 0.1, "mean_absolute_difference_as_percent_of_the_mean_size": 11.3, "mean_absolute_difference_in_changes_between_members_as_percent_of_their_mean_size": 42.9}, "ωB97M-V on a cluster against r²SCAN+rVV10": {"on_each_member's_sign": {"agree": 3, "disagree": 0}, "on_each_pair's_order": {"agree": 3, "disagree": 0}, "mean_difference": 0.27, "mean_absolute_difference_as_percent_of_the_mean_size": 24.0, "mean_absolute_difference_in_changes_between_members_as_percent_of_their_mean_size": 29.9}}}, {"quantity": "the largest rise on the whole way from the reactants to the products, any desorption included, in eV", "methods_and_checks": [{"for": ["Si(100)-(2×1), with one H on each dimer atom"], "about": "Plane-wave PAW DFT on slabs in VASP 6.6.1, with no zero-point terms. A learned potential proposed the structures, r²SCAN+rVV10 converged them, and any other method is a single point on those. This sort of step hasn't been checked against measurements. Where 17 of our saddles' energies from the gas were set against experiments, mostly for small molecules on silicon and metals, r²SCAN+rVV10 was off by 0.38 eV on average (70% of their mean size), and too low in 16. On the same structures the error was 0.30 eV (55%) in rev-vdW-DF2, 0.28 eV (51%) in RPBE. These checks, and any counts of repeated searches, are from calculations in our DFT code, another code. On our DFT code's structures for 81 cases, VASP's barriers and energies differed from that code's by a mean 0.016 eV in r²SCAN+rVV10 (1.4% of their mean size), by 0.009 eV or less in HSE06-D3(BJ) and RPBE (under 1%), and by 0.031 eV in rev-vdW-DF2 (3%). In the 38 quickest of 64 cases that were repeated whole, r²SCAN+rVV10's values differed by a median 0.013 eV (1%). But three of those searches ended with another path or site, and had values up to fourfold, or 1.5 eV, apart. RPBE has no dispersion term, so can put a state that dispersion binds, as it does a large adsorbed molecule, far too high. The methods' agreement is therefore also counted without it. A value “on a cluster” is a hybrid's on the slab, corrected to the named method on a cluster that is cut from it, and so isn't independent of that hybrid's."}, {"for": ["hydroxylated α-Al₂O₃(0001), with 15.3 bridging OH per nm²"], "about": "Plane-wave PAW DFT on slabs in VASP 6.6.1, with no zero-point terms. A learned potential proposed the structures, r²SCAN+rVV10 converged them, and any other method is a single point on those. This sort of step missed our check against measurements. Against 4 measured apparent activation energies, of silanes with silica's OH and of water with Al–CH₃, with zero-point terms added, r²SCAN+rVV10 was off by 0.27 eV on average (31% of their mean size), and too low in 2. On the same structures the error was 0.26 eV (30%) in HSE06-D3(BJ), 0.28 eV (33%) in rev-vdW-DF2, 0.48 eV (56%) in RPBE. Of 5 differences over 0.3 eV between those cases, r²SCAN+rVV10 had the right sign in 3, and was off by 0.45 eV (55%) on average. One reference was measured in supercritical CO₂, and one is our slope through two measured rates. No barrier of a metal precursor, or on a nitride, was checked. As a rough test of energies, one molecule's ligand exchanges in r²SCAN+rVV10 released this share of a whole cycle's measured heat, which includes the film's condensation: 72% for Al₂O₃. These checks, and any counts of repeated searches, are from calculations in our DFT code, another code. On our DFT code's structures for 81 cases, VASP's barriers and energies differed from that code's by a mean 0.016 eV in r²SCAN+rVV10 (1.4% of their mean size), by 0.009 eV or less in HSE06-D3(BJ) and RPBE (under 1%), and by 0.031 eV in rev-vdW-DF2 (3%). In the 38 quickest of 64 cases that were repeated whole, r²SCAN+rVV10's values differed by a median 0.013 eV (1%). But three of those searches ended with another path or site, and had values up to fourfold, or 1.5 eV, apart. RPBE has no dispersion term, so can put a state that dispersion binds, as it does a large adsorbed molecule, far too high. The methods' agreement is therefore also counted without it."}, {"for": ["α-cristobalite SiO₂(101) with 4.9 single silanols per nm²", "β-Si₃N₄(0001) with 6.0 NH₂ and 6.0 NH per nm²"], "about": "Plane-wave PAW DFT on slabs in VASP 6.6.1, with no zero-point terms. A learned potential proposed the structures, r²SCAN+rVV10 converged them, and any other method is a single point on those. This sort of step missed our check against measurements. Against 4 measured apparent activation energies, of silanes with silica's OH and of water with Al–CH₃, with zero-point terms added, r²SCAN+rVV10 was off by 0.27 eV on average (31% of their mean size), and too low in 2. On the same structures the error was 0.26 eV (30%) in HSE06-D3(BJ), 0.28 eV (33%) in rev-vdW-DF2, 0.48 eV (56%) in RPBE. Of 5 differences over 0.3 eV between those cases, r²SCAN+rVV10 had the right sign in 3, and was off by 0.45 eV (55%) on average. One reference was measured in supercritical CO₂, and one is our slope through two measured rates. No barrier of a metal precursor, or on a nitride, was checked. As a rough test of energies, one molecule's ligand exchanges in r²SCAN+rVV10 released this share of a whole cycle's measured heat, which includes the film's condensation: 72% for Al₂O₃. These checks, and any counts of repeated searches, are from calculations in our DFT code, another code. On our DFT code's structures for 81 cases, VASP's barriers and energies differed from that code's by a mean 0.016 eV in r²SCAN+rVV10 (1.4% of their mean size), by 0.009 eV or less in HSE06-D3(BJ) and RPBE (under 1%), and by 0.031 eV in rev-vdW-DF2 (3%). In the 38 quickest of 64 cases that were repeated whole, r²SCAN+rVV10's values differed by a median 0.013 eV (1%). But three of those searches ended with another path or site, and had values up to fourfold, or 1.5 eV, apart. RPBE has no dispersion term, so can put a state that dispersion binds, as it does a large adsorbed molecule, far too high. The methods' agreement is therefore also counted without it. A value “on a cluster” is a hybrid's on the slab, corrected to the named method on a cluster that is cut from it, and so isn't independent of that hybrid's."}], "members": [{"member": "Si(100)-(2×1), with one H on each dimer atom", "r²SCAN+rVV10": 1.79, "HSE06-D3(BJ)": 1.69, "rev-vdW-DF2": 1.7, "RPBE": 1.7, "ωB97M-V on a cluster": 1.88}, {"member": "hydroxylated α-Al₂O₃(0001), with 15.3 bridging OH per nm²", "r²SCAN+rVV10": 1.39, "HSE06-D3(BJ)": 1.55, "rev-vdW-DF2": 1.33, "RPBE": 2.31}, {"member": "α-cristobalite SiO₂(101) with 4.9 single silanols per nm²", "note": "Its own record lists a doubt. Its largest rise ends at a product far above its lowest.", "r²SCAN+rVV10": 1.32, "HSE06-D3(BJ)": 1.24, "rev-vdW-DF2": 1.18, "RPBE": 0.73, "ωB97M-V on a cluster": 1.34}, {"member": "β-Si₃N₄(0001) with 6.0 NH₂ and 6.0 NH per nm²", "r²SCAN+rVV10": 1.92, "HSE06-D3(BJ)": 1.87, "rev-vdW-DF2": 1.76, "RPBE": 2.4, "ωB97M-V on a cluster": 1.86}], "agreement": {"margin": 0.03, "all methods but RPBE and ωB97M-V on a cluster": {"on_each_member's_sign": {"agree": 4, "disagree": 0}, "on_each_pair's_order": {"agree": 6, "disagree": 0}}, "all methods": {"on_each_member's_sign": {"agree": 4, "disagree": 0}, "on_each_pair's_order": {"agree": 4, "disagree": 1, "too_close_to_tell": 1}}, "HSE06-D3(BJ) against r²SCAN+rVV10": {"on_each_member's_sign": {"agree": 4, "disagree": 0}, "on_each_pair's_order": {"agree": 6, "disagree": 0}, "mean_difference": -0.0175, "mean_absolute_difference_as_percent_of_the_mean_size": 6.1, "mean_absolute_difference_in_changes_between_members_as_percent_of_their_mean_size": 36.8}, "rev-vdW-DF2 against r²SCAN+rVV10": {"on_each_member's_sign": {"agree": 4, "disagree": 0}, "on_each_pair's_order": {"agree": 6, "disagree": 0}, "mean_difference": -0.112, "mean_absolute_difference_as_percent_of_the_mean_size": 7.0, "mean_absolute_difference_in_changes_between_members_as_percent_of_their_mean_size": 15.9}, "RPBE against r²SCAN+rVV10": {"on_each_member's_sign": {"agree": 4, "disagree": 0}, "on_each_pair's_order": {"agree": 5, "disagree": 1}, "mean_difference": 0.18, "mean_absolute_difference_as_percent_of_the_mean_size": 32.4, "mean_absolute_difference_in_changes_between_members_as_percent_of_their_mean_size": 231.8}, "ωB97M-V on a cluster against r²SCAN+rVV10": {"on_each_member's_sign": {"agree": 3, "disagree": 0}, "on_each_pair's_order": {"agree": 2, "disagree": 0, "too_close_to_tell": 1}, "mean_difference": 0.0167, "mean_absolute_difference_as_percent_of_the_mean_size": 3.4, "mean_absolute_difference_in_changes_between_members_as_percent_of_their_mean_size": 25.0}}}, {"quantity": "the saddle's energy from the gas, in eV", "methods_and_checks": [{"for": ["Si(100)-(2×1), with one H on each dimer atom"], "about": "Plane-wave PAW DFT on slabs in VASP 6.6.1, with no zero-point terms. A learned potential proposed the structures, r²SCAN+rVV10 converged them, and any other method is a single point on those. This sort of step hasn't been checked against measurements. Where 17 of our saddles' energies from the gas were set against experiments, mostly for small molecules on silicon and metals, r²SCAN+rVV10 was off by 0.38 eV on average (70% of their mean size), and too low in 16. On the same structures the error was 0.30 eV (55%) in rev-vdW-DF2, 0.28 eV (51%) in RPBE. These checks, and any counts of repeated searches, are from calculations in our DFT code, another code. On our DFT code's structures for 81 cases, VASP's barriers and energies differed from that code's by a mean 0.016 eV in r²SCAN+rVV10 (1.4% of their mean size), by 0.009 eV or less in HSE06-D3(BJ) and RPBE (under 1%), and by 0.031 eV in rev-vdW-DF2 (3%). In the 38 quickest of 64 cases that were repeated whole, r²SCAN+rVV10's values differed by a median 0.013 eV (1%). But three of those searches ended with another path or site, and had values up to fourfold, or 1.5 eV, apart. RPBE has no dispersion term, so can put a state that dispersion binds, as it does a large adsorbed molecule, far too high. The methods' agreement is therefore also counted without it. A value “on a cluster” is a hybrid's on the slab, corrected to the named method on a cluster that is cut from it, and so isn't independent of that hybrid's."}, {"for": ["hydroxylated α-Al₂O₃(0001), with 15.3 bridging OH per nm²"], "about": "Plane-wave PAW DFT on slabs in VASP 6.6.1, with no zero-point terms. A learned potential proposed the structures, r²SCAN+rVV10 converged them, and any other method is a single point on those. This sort of step missed our check against measurements. Against 4 measured apparent activation energies, of silanes with silica's OH and of water with Al–CH₃, with zero-point terms added, r²SCAN+rVV10 was off by 0.27 eV on average (31% of their mean size), and too low in 2. On the same structures the error was 0.26 eV (30%) in HSE06-D3(BJ), 0.28 eV (33%) in rev-vdW-DF2, 0.48 eV (56%) in RPBE. Of 5 differences over 0.3 eV between those cases, r²SCAN+rVV10 had the right sign in 3, and was off by 0.45 eV (55%) on average. One reference was measured in supercritical CO₂, and one is our slope through two measured rates. No barrier of a metal precursor, or on a nitride, was checked. As a rough test of energies, one molecule's ligand exchanges in r²SCAN+rVV10 released this share of a whole cycle's measured heat, which includes the film's condensation: 72% for Al₂O₃. These checks, and any counts of repeated searches, are from calculations in our DFT code, another code. On our DFT code's structures for 81 cases, VASP's barriers and energies differed from that code's by a mean 0.016 eV in r²SCAN+rVV10 (1.4% of their mean size), by 0.009 eV or less in HSE06-D3(BJ) and RPBE (under 1%), and by 0.031 eV in rev-vdW-DF2 (3%). In the 38 quickest of 64 cases that were repeated whole, r²SCAN+rVV10's values differed by a median 0.013 eV (1%). But three of those searches ended with another path or site, and had values up to fourfold, or 1.5 eV, apart. RPBE has no dispersion term, so can put a state that dispersion binds, as it does a large adsorbed molecule, far too high. The methods' agreement is therefore also counted without it."}, {"for": ["α-cristobalite SiO₂(101) with 4.9 single silanols per nm²", "β-Si₃N₄(0001) with 6.0 NH₂ and 6.0 NH per nm²"], "about": "Plane-wave PAW DFT on slabs in VASP 6.6.1, with no zero-point terms. A learned potential proposed the structures, r²SCAN+rVV10 converged them, and any other method is a single point on those. This sort of step missed our check against measurements. Against 4 measured apparent activation energies, of silanes with silica's OH and of water with Al–CH₃, with zero-point terms added, r²SCAN+rVV10 was off by 0.27 eV on average (31% of their mean size), and too low in 2. On the same structures the error was 0.26 eV (30%) in HSE06-D3(BJ), 0.28 eV (33%) in rev-vdW-DF2, 0.48 eV (56%) in RPBE. Of 5 differences over 0.3 eV between those cases, r²SCAN+rVV10 had the right sign in 3, and was off by 0.45 eV (55%) on average. One reference was measured in supercritical CO₂, and one is our slope through two measured rates. No barrier of a metal precursor, or on a nitride, was checked. As a rough test of energies, one molecule's ligand exchanges in r²SCAN+rVV10 released this share of a whole cycle's measured heat, which includes the film's condensation: 72% for Al₂O₃. These checks, and any counts of repeated searches, are from calculations in our DFT code, another code. On our DFT code's structures for 81 cases, VASP's barriers and energies differed from that code's by a mean 0.016 eV in r²SCAN+rVV10 (1.4% of their mean size), by 0.009 eV or less in HSE06-D3(BJ) and RPBE (under 1%), and by 0.031 eV in rev-vdW-DF2 (3%). In the 38 quickest of 64 cases that were repeated whole, r²SCAN+rVV10's values differed by a median 0.013 eV (1%). But three of those searches ended with another path or site, and had values up to fourfold, or 1.5 eV, apart. RPBE has no dispersion term, so can put a state that dispersion binds, as it does a large adsorbed molecule, far too high. The methods' agreement is therefore also counted without it. A value “on a cluster” is a hybrid's on the slab, corrected to the named method on a cluster that is cut from it, and so isn't independent of that hybrid's."}], "members": [{"member": "Si(100)-(2×1), with one H on each dimer atom", "r²SCAN+rVV10": 0.31, "HSE06-D3(BJ)": 0.16, "rev-vdW-DF2": 0.23, "RPBE": 1.7, "ωB97M-V on a cluster": 0.58}, {"member": "hydroxylated α-Al₂O₃(0001), with 15.3 bridging OH per nm²", "r²SCAN+rVV10": -0.08, "HSE06-D3(BJ)": -0.2, "rev-vdW-DF2": 0.04, "RPBE": 2.31}, {"member": "α-cristobalite SiO₂(101) with 4.9 single silanols per nm²", "note": "Its own record lists a doubt. Its largest rise ends at a product far above its lowest.", "r²SCAN+rVV10": -0.9, "HSE06-D3(BJ)": -0.88, "rev-vdW-DF2": -0.82, "RPBE": 0.7, "ωB97M-V on a cluster": -0.8}, {"member": "β-Si₃N₄(0001) with 6.0 NH₂ and 6.0 NH per nm²", "r²SCAN+rVV10": 0.37, "HSE06-D3(BJ)": 0.29, "rev-vdW-DF2": 0.49, "RPBE": 2.4, "ωB97M-V on a cluster": 0.43}], "agreement": {"margin": 0.03, "all methods but RPBE and ωB97M-V on a cluster": {"on_each_member's_sign": {"agree": 3, "disagree": 1}, "on_each_pair's_order": {"agree": 6, "disagree": 0}}, "all methods": {"on_each_member's_sign": {"agree": 2, "disagree": 2}, "on_each_pair's_order": {"agree": 4, "disagree": 2}}, "HSE06-D3(BJ) against r²SCAN+rVV10": {"on_each_member's_sign": {"agree": 4, "disagree": 0}, "on_each_pair's_order": {"agree": 6, "disagree": 0}, "mean_difference": -0.0825, "mean_absolute_difference_as_percent_of_the_mean_size": 22.3, "mean_absolute_difference_in_changes_between_members_as_percent_of_their_mean_size": 13.1}, "rev-vdW-DF2 against r²SCAN+rVV10": {"on_each_member's_sign": {"agree": 3, "disagree": 1}, "on_each_pair's_order": {"agree": 6, "disagree": 0}, "mean_difference": 0.06, "mean_absolute_difference_as_percent_of_the_mean_size": 24.1, "mean_absolute_difference_in_changes_between_members_as_percent_of_their_mean_size": 15.2}, "RPBE against r²SCAN+rVV10": {"on_each_member's_sign": {"agree": 2, "disagree": 2}, "on_each_pair's_order": {"agree": 5, "disagree": 1}, "mean_difference": 1.85, "mean_absolute_difference_as_percent_of_the_mean_size": 446.4, "mean_absolute_difference_in_changes_between_members_as_percent_of_their_mean_size": 81.7}, "ωB97M-V on a cluster against r²SCAN+rVV10": {"on_each_member's_sign": {"agree": 3, "disagree": 0}, "on_each_pair's_order": {"agree": 2, "disagree": 1}, "mean_difference": 0.143, "mean_absolute_difference_as_percent_of_the_mean_size": 27.2, "mean_absolute_difference_in_changes_between_members_as_percent_of_their_mean_size": 16.5}}}, {"quantity": "the adsorption energy, in eV", "methods_and_checks": [{"for": ["Si(100)-(2×1), with one H on each dimer atom"], "about": "Plane-wave PAW DFT on slabs in VASP 6.6.1, with no zero-point terms. A learned potential proposed the structures, r²SCAN+rVV10 converged them, and any other method is a single point on those. This sort of step hasn't been checked against measurements. Where 17 of our saddles' energies from the gas were set against experiments, mostly for small molecules on silicon and metals, r²SCAN+rVV10 was off by 0.38 eV on average (70% of their mean size), and too low in 16. On the same structures the error was 0.30 eV (55%) in rev-vdW-DF2, 0.28 eV (51%) in RPBE. These checks, and any counts of repeated searches, are from calculations in our DFT code, another code. On our DFT code's structures for 81 cases, VASP's barriers and energies differed from that code's by a mean 0.016 eV in r²SCAN+rVV10 (1.4% of their mean size), by 0.009 eV or less in HSE06-D3(BJ) and RPBE (under 1%), and by 0.031 eV in rev-vdW-DF2 (3%). In the 38 quickest of 64 cases that were repeated whole, r²SCAN+rVV10's values differed by a median 0.013 eV (1%). But three of those searches ended with another path or site, and had values up to fourfold, or 1.5 eV, apart. RPBE has no dispersion term, so can put a state that dispersion binds, as it does a large adsorbed molecule, far too high. The methods' agreement is therefore also counted without it. A value “on a cluster” is a hybrid's on the slab, corrected to the named method on a cluster that is cut from it, and so isn't independent of that hybrid's."}, {"for": ["hydroxylated α-Al₂O₃(0001), with 15.3 bridging OH per nm²"], "about": "Plane-wave PAW DFT on slabs in VASP 6.6.1, with no zero-point terms. A learned potential proposed the structures, r²SCAN+rVV10 converged them, and any other method is a single point on those. This sort of step missed our check against measurements. Against 4 measured apparent activation energies, of silanes with silica's OH and of water with Al–CH₃, with zero-point terms added, r²SCAN+rVV10 was off by 0.27 eV on average (31% of their mean size), and too low in 2. On the same structures the error was 0.26 eV (30%) in HSE06-D3(BJ), 0.28 eV (33%) in rev-vdW-DF2, 0.48 eV (56%) in RPBE. Of 5 differences over 0.3 eV between those cases, r²SCAN+rVV10 had the right sign in 3, and was off by 0.45 eV (55%) on average. One reference was measured in supercritical CO₂, and one is our slope through two measured rates. No barrier of a metal precursor, or on a nitride, was checked. As a rough test of energies, one molecule's ligand exchanges in r²SCAN+rVV10 released this share of a whole cycle's measured heat, which includes the film's condensation: 72% for Al₂O₃. These checks, and any counts of repeated searches, are from calculations in our DFT code, another code. On our DFT code's structures for 81 cases, VASP's barriers and energies differed from that code's by a mean 0.016 eV in r²SCAN+rVV10 (1.4% of their mean size), by 0.009 eV or less in HSE06-D3(BJ) and RPBE (under 1%), and by 0.031 eV in rev-vdW-DF2 (3%). In the 38 quickest of 64 cases that were repeated whole, r²SCAN+rVV10's values differed by a median 0.013 eV (1%). But three of those searches ended with another path or site, and had values up to fourfold, or 1.5 eV, apart. RPBE has no dispersion term, so can put a state that dispersion binds, as it does a large adsorbed molecule, far too high. The methods' agreement is therefore also counted without it."}, {"for": ["α-cristobalite SiO₂(101) with 4.9 single silanols per nm²", "β-Si₃N₄(0001) with 6.0 NH₂ and 6.0 NH per nm²"], "about": "Plane-wave PAW DFT on slabs in VASP 6.6.1, with no zero-point terms. A learned potential proposed the structures, r²SCAN+rVV10 converged them, and any other method is a single point on those. This sort of step missed our check against measurements. Against 4 measured apparent activation energies, of silanes with silica's OH and of water with Al–CH₃, with zero-point terms added, r²SCAN+rVV10 was off by 0.27 eV on average (31% of their mean size), and too low in 2. On the same structures the error was 0.26 eV (30%) in HSE06-D3(BJ), 0.28 eV (33%) in rev-vdW-DF2, 0.48 eV (56%) in RPBE. Of 5 differences over 0.3 eV between those cases, r²SCAN+rVV10 had the right sign in 3, and was off by 0.45 eV (55%) on average. One reference was measured in supercritical CO₂, and one is our slope through two measured rates. No barrier of a metal precursor, or on a nitride, was checked. As a rough test of energies, one molecule's ligand exchanges in r²SCAN+rVV10 released this share of a whole cycle's measured heat, which includes the film's condensation: 72% for Al₂O₃. These checks, and any counts of repeated searches, are from calculations in our DFT code, another code. On our DFT code's structures for 81 cases, VASP's barriers and energies differed from that code's by a mean 0.016 eV in r²SCAN+rVV10 (1.4% of their mean size), by 0.009 eV or less in HSE06-D3(BJ) and RPBE (under 1%), and by 0.031 eV in rev-vdW-DF2 (3%). In the 38 quickest of 64 cases that were repeated whole, r²SCAN+rVV10's values differed by a median 0.013 eV (1%). But three of those searches ended with another path or site, and had values up to fourfold, or 1.5 eV, apart. RPBE has no dispersion term, so can put a state that dispersion binds, as it does a large adsorbed molecule, far too high. The methods' agreement is therefore also counted without it. A value “on a cluster” is a hybrid's on the slab, corrected to the named method on a cluster that is cut from it, and so isn't independent of that hybrid's."}], "members": [{"member": "Si(100)-(2×1), with one H on each dimer atom", "r²SCAN+rVV10": -0.75, "HSE06-D3(BJ)": -0.94, "rev-vdW-DF2": -0.77, "RPBE": 0.48, "ωB97M-V on a cluster": -0.9}, {"member": "hydroxylated α-Al₂O₃(0001), with 15.3 bridging OH per nm²", "note": "In its adsorbed state a ligand has slipped on its centre.", "r²SCAN+rVV10": -1.47, "HSE06-D3(BJ)": -1.75, "rev-vdW-DF2": -1.28, "RPBE": 1.0}, {"member": "α-cristobalite SiO₂(101) with 4.9 single silanols per nm²", "note": "Its own record lists a doubt. Its largest rise ends at a product far above its lowest.", "r²SCAN+rVV10": -1.61, "HSE06-D3(BJ)": -1.67, "rev-vdW-DF2": -1.46, "RPBE": -0.03, "ωB97M-V on a cluster": -1.73}, {"member": "β-Si₃N₄(0001) with 6.0 NH₂ and 6.0 NH per nm²", "r²SCAN+rVV10": -1.23, "HSE06-D3(BJ)": -1.33, "rev-vdW-DF2": -1.05, "RPBE": 0.51, "ωB97M-V on a cluster": -1.33}], "agreement": {"margin": 0.03, "all methods but RPBE and ωB97M-V on a cluster": {"on_each_member's_sign": {"agree": 4, "disagree": 0}, "on_each_pair's_order": {"agree": 5, "disagree": 1}}, "all methods": {"on_each_member's_sign": {"agree": 0, "disagree": 3, "too_close_to_tell": 1}, "on_each_pair's_order": {"agree": 2, "disagree": 3, "too_close_to_tell": 1}}, "HSE06-D3(BJ) against r²SCAN+rVV10": {"on_each_member's_sign": {"agree": 4, "disagree": 0}, "on_each_pair's_order": {"agree": 5, "disagree": 1}, "mean_difference": -0.157, "mean_absolute_difference_as_percent_of_the_mean_size": 12.5, "mean_absolute_difference_in_changes_between_members_as_percent_of_their_mean_size": 26.6}, "rev-vdW-DF2 against r²SCAN+rVV10": {"on_each_member's_sign": {"agree": 4, "disagree": 0}, "on_each_pair's_order": {"agree": 6, "disagree": 0}, "mean_difference": 0.125, "mean_absolute_difference_as_percent_of_the_mean_size": 10.7, "mean_absolute_difference_in_changes_between_members_as_percent_of_their_mean_size": 23.4}, "RPBE against r²SCAN+rVV10": {"on_each_member's_sign": {"agree": 0, "disagree": 3, "too_close_to_tell": 1}, "on_each_pair's_order": {"agree": 3, "disagree": 2, "too_close_to_tell": 1}, "mean_difference": 1.75, "mean_absolute_difference_as_percent_of_the_mean_size": 138.7, "mean_absolute_difference_in_changes_between_members_as_percent_of_their_mean_size": 137.6}, "ωB97M-V on a cluster against r²SCAN+rVV10": {"on_each_member's_sign": {"agree": 3, "disagree": 0}, "on_each_pair's_order": {"agree": 3, "disagree": 0}, "mean_difference": -0.123, "mean_absolute_difference_as_percent_of_the_mean_size": 10.3, "mean_absolute_difference_in_changes_between_members_as_percent_of_their_mean_size": 5.8}}}, {"quantity": "the reaction energy, in eV", "methods_and_checks": [{"for": ["Si(100)-(2×1), with one H on each dimer atom"], "about": "Plane-wave PAW DFT on slabs in VASP 6.6.1, with no zero-point terms. A learned potential proposed the structures, r²SCAN+rVV10 converged them, and any other method is a single point on those. This sort of step hasn't been checked against measurements. Where 17 of our saddles' energies from the gas were set against experiments, mostly for small molecules on silicon and metals, r²SCAN+rVV10 was off by 0.38 eV on average (70% of their mean size), and too low in 16. On the same structures the error was 0.30 eV (55%) in rev-vdW-DF2, 0.28 eV (51%) in RPBE. These checks, and any counts of repeated searches, are from calculations in our DFT code, another code. On our DFT code's structures for 81 cases, VASP's barriers and energies differed from that code's by a mean 0.016 eV in r²SCAN+rVV10 (1.4% of their mean size), by 0.009 eV or less in HSE06-D3(BJ) and RPBE (under 1%), and by 0.031 eV in rev-vdW-DF2 (3%). In the 38 quickest of 64 cases that were repeated whole, r²SCAN+rVV10's values differed by a median 0.013 eV (1%). But three of those searches ended with another path or site, and had values up to fourfold, or 1.5 eV, apart. RPBE has no dispersion term, so can put a state that dispersion binds, as it does a large adsorbed molecule, far too high. The methods' agreement is therefore also counted without it. A value “on a cluster” is a hybrid's on the slab, corrected to the named method on a cluster that is cut from it, and so isn't independent of that hybrid's."}, {"for": ["hydroxylated α-Al₂O₃(0001), with 15.3 bridging OH per nm²"], "about": "Plane-wave PAW DFT on slabs in VASP 6.6.1, with no zero-point terms. A learned potential proposed the structures, r²SCAN+rVV10 converged them, and any other method is a single point on those. This sort of step missed our check against measurements. Against 4 measured apparent activation energies, of silanes with silica's OH and of water with Al–CH₃, with zero-point terms added, r²SCAN+rVV10 was off by 0.27 eV on average (31% of their mean size), and too low in 2. On the same structures the error was 0.26 eV (30%) in HSE06-D3(BJ), 0.28 eV (33%) in rev-vdW-DF2, 0.48 eV (56%) in RPBE. Of 5 differences over 0.3 eV between those cases, r²SCAN+rVV10 had the right sign in 3, and was off by 0.45 eV (55%) on average. One reference was measured in supercritical CO₂, and one is our slope through two measured rates. No barrier of a metal precursor, or on a nitride, was checked. As a rough test of energies, one molecule's ligand exchanges in r²SCAN+rVV10 released this share of a whole cycle's measured heat, which includes the film's condensation: 72% for Al₂O₃. These checks, and any counts of repeated searches, are from calculations in our DFT code, another code. On our DFT code's structures for 81 cases, VASP's barriers and energies differed from that code's by a mean 0.016 eV in r²SCAN+rVV10 (1.4% of their mean size), by 0.009 eV or less in HSE06-D3(BJ) and RPBE (under 1%), and by 0.031 eV in rev-vdW-DF2 (3%). In the 38 quickest of 64 cases that were repeated whole, r²SCAN+rVV10's values differed by a median 0.013 eV (1%). But three of those searches ended with another path or site, and had values up to fourfold, or 1.5 eV, apart. RPBE has no dispersion term, so can put a state that dispersion binds, as it does a large adsorbed molecule, far too high. The methods' agreement is therefore also counted without it."}, {"for": ["α-cristobalite SiO₂(101) with 4.9 single silanols per nm²", "β-Si₃N₄(0001) with 6.0 NH₂ and 6.0 NH per nm²"], "about": "Plane-wave PAW DFT on slabs in VASP 6.6.1, with no zero-point terms. A learned potential proposed the structures, r²SCAN+rVV10 converged them, and any other method is a single point on those. This sort of step missed our check against measurements. Against 4 measured apparent activation energies, of silanes with silica's OH and of water with Al–CH₃, with zero-point terms added, r²SCAN+rVV10 was off by 0.27 eV on average (31% of their mean size), and too low in 2. On the same structures the error was 0.26 eV (30%) in HSE06-D3(BJ), 0.28 eV (33%) in rev-vdW-DF2, 0.48 eV (56%) in RPBE. Of 5 differences over 0.3 eV between those cases, r²SCAN+rVV10 had the right sign in 3, and was off by 0.45 eV (55%) on average. One reference was measured in supercritical CO₂, and one is our slope through two measured rates. No barrier of a metal precursor, or on a nitride, was checked. As a rough test of energies, one molecule's ligand exchanges in r²SCAN+rVV10 released this share of a whole cycle's measured heat, which includes the film's condensation: 72% for Al₂O₃. These checks, and any counts of repeated searches, are from calculations in our DFT code, another code. On our DFT code's structures for 81 cases, VASP's barriers and energies differed from that code's by a mean 0.016 eV in r²SCAN+rVV10 (1.4% of their mean size), by 0.009 eV or less in HSE06-D3(BJ) and RPBE (under 1%), and by 0.031 eV in rev-vdW-DF2 (3%). In the 38 quickest of 64 cases that were repeated whole, r²SCAN+rVV10's values differed by a median 0.013 eV (1%). But three of those searches ended with another path or site, and had values up to fourfold, or 1.5 eV, apart. RPBE has no dispersion term, so can put a state that dispersion binds, as it does a large adsorbed molecule, far too high. The methods' agreement is therefore also counted without it. A value “on a cluster” is a hybrid's on the slab, corrected to the named method on a cluster that is cut from it, and so isn't independent of that hybrid's."}], "members": [{"member": "Si(100)-(2×1), with one H on each dimer atom", "note": "In RPBE another of its products lies lower.", "r²SCAN+rVV10": 0.79, "HSE06-D3(BJ)": 0.45, "rev-vdW-DF2": 0.67, "RPBE": 1.32}, {"member": "hydroxylated α-Al₂O₃(0001), with 15.3 bridging OH per nm²", "r²SCAN+rVV10": -0.64, "HSE06-D3(BJ)": -0.91, "rev-vdW-DF2": -0.6, "RPBE": 0.46}, {"member": "α-cristobalite SiO₂(101) with 4.9 single silanols per nm²", "note": "Its own record lists a doubt. Its largest rise ends at a product far above its lowest.", "r²SCAN+rVV10": -1.01, "HSE06-D3(BJ)": -1.07, "rev-vdW-DF2": -0.93, "RPBE": -0.11}, {"member": "β-Si₃N₄(0001) with 6.0 NH₂ and 6.0 NH per nm²", "r²SCAN+rVV10": 0.32, "HSE06-D3(BJ)": 0.15, "rev-vdW-DF2": 0.35, "RPBE": 1.11}], "agreement": {"margin": 0.03, "all methods but RPBE": {"on_each_member's_sign": {"agree": 4, "disagree": 0}, "on_each_pair's_order": {"agree": 6, "disagree": 0}}, "all methods": {"on_each_member's_sign": {"agree": 3, "disagree": 1}, "on_each_pair's_order": {"agree": 6, "disagree": 0}}, "HSE06-D3(BJ) against r²SCAN+rVV10": {"on_each_member's_sign": {"agree": 4, "disagree": 0}, "on_each_pair's_order": {"agree": 6, "disagree": 0}, "mean_difference": -0.21, "mean_absolute_difference_as_percent_of_the_mean_size": 30.4, "mean_absolute_difference_in_changes_between_members_as_percent_of_their_mean_size": 14.8}, "rev-vdW-DF2 against r²SCAN+rVV10": {"on_each_member's_sign": {"agree": 4, "disagree": 0}, "on_each_pair's_order": {"agree": 6, "disagree": 0}, "mean_difference": 0.0075, "mean_absolute_difference_as_percent_of_the_mean_size": 9.8, "mean_absolute_difference_in_changes_between_members_as_percent_of_their_mean_size": 9.6}, "RPBE against r²SCAN+rVV10": {"on_each_member's_sign": {"agree": 3, "disagree": 1}, "on_each_pair's_order": {"agree": 6, "disagree": 0}, "mean_difference": 0.83, "mean_absolute_difference_as_percent_of_the_mean_size": 120.3, "mean_absolute_difference_in_changes_between_members_as_percent_of_their_mean_size": 28.6}}}]}